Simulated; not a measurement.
{"step": "SiH4* → SiH3* + H*", "covered_by": "CO*, 6 in the cell, or 5.7 a nm²", "face": "δ-Ni₂Si(100)", "about": "Part of a network of reactions for the thermal atomic layer deposition of Ni2Si on itself. The slab was cut from the crystal at rev-vdW-DF2's lattice (a = 5.016, b = 3.715, c = 7.040 Å), and is 6.9 Å thick, with its lowest 44% of atoms held and Ni outermost. In rev-vdW-DF2 it had the lowest surface energy, by only 1 to 3%, of 57 endings of 9 low-index faces that aren't polar, each in its smallest cell, at chemical potentials midway between those of the film's equilibria with its two neighbouring solids. In rev-vdW-DF2's tests of this slab with Cl, CO and an adatom, a finer k-mesh than the energies' moved an energy of adsorption by up to 0.007 eV (0.5%), a wider cell (where the site was the same) by 0.009 eV (0.7%), and more held layers by 0.07 eV (5.0%), where the percentages are of those energies' mean size. The film is taken to be this form of the crystal, though it may grow in another, or be amorphous.", "method": "Plane-wave PAW DFT in our DFT code. rev-vdW-DF2 made the structures and vibrations, from starts that learned potentials proposed, and r²SCAN+rVV10, optB88-vdW and RPBE are single points on those structures. optB88-vdW is close kin to rev-vdW-DF2, so their agreement shows little. RPBE has no dispersion, so it binds large fragments too weakly, to the slab and to each other. A star marks what is adsorbed. Energies are electronic, with no zero-point energy unless they say so. PET-MAD ran with D3 dispersion. The slab is Ni48Si24, with its lowest 32 atoms held, in a cell of 1.05 nm² by 22.5 Å, with a dipole correction. Its k-mesh is 2×2 shifted for structures and 3×3 for energies, which are extrapolated from a Gaussian smearing of 0.2 eV. Each energy had a search for lower electronic states. rev-vdW-DF2's also tested for a magnet, and the other methods have spin only where it found one. In a bond or a structure the slab's atoms are marked (s) and the layer's (l), and z is from the slab's highest atom under the layer alone. Atoms count as bonded within 1.22 times the sum of their covalent radii plus 0.1 Å, and hollows of different stacking aren't told apart. Wavenumbers are with the slab held still, so by the reduced mass the stretch of a bond to one of its atoms is too low, by up to about half where that atom is much the lighter. The layer is held still too, so the stretch of a heavy atom's bond to one of its light atoms can be several times too low. The layer's copies are spectators, and whatever the equation names is added to them. Every structure has that same count, which stay whole on the slab but are arranged anew, and its energy is taken against the layer alone, as its own search arranged it, which needn't be the lowest way. What is added can squeeze the spectators into the rest of a small cell, which can cost more than on a wide face at this coverage. Only a metal atom that is added, bare or in a complex, may bond to spectators, and not if one of its ligands is their like. Any other bond to one counts as another species, and so as another step. Whether such a layer would form, or last at a process's temperature, isn't tested here. Each reactant and product is at its lowest found, in a cell of its own with the whole layer. But SiH4* was sought by landing the free molecule, so a lower form may lie behind a barrier. A path may pass through such a form, and the values still count from the given one.", "the_layer_alone_in_rev-vdW-DF2": {"copies_by_their_bonds": {"C to 1 Ni": 6}}, "search": "The learned potential PET-MAD began 18 scans and 40 guesses with the bonds half made, tried tops in 64 further arrangements of the spectators, and refined the lowest. DFT tried 4 of its lowest paths, and a lower one may exist. Moves between sites, of the spectators too, are taken to be faster than the step.", "known_errors": ["Against 15 barriers of small molecules on Ru, Rh, Ir and NiAl, derived from measurements (three are those of functionals that match molecular beams, one of them RPBE), the mean absolute error was 0.41 eV (46% of the mean size) in rev-vdW-DF2, 0.50 (55%) in r²SCAN+rVV10, 0.35 (39%) in optB88-vdW and 0.16 (18%) in RPBE. On average rev-vdW-DF2 put the 7 from the gas 0.56 eV (77%) too low, the 5 splittings on the surface 0.29 eV (31%) too low and the 3 recombinations 0.28 eV (22%) too high. In rev-vdW-DF2, 29 differences between them of over 0.2 eV (0.87 on average) were 58% off, and 86% had the right sign. So rev-vdW-DF2 missed our pass mark (0.2 eV and 25%, with differences under 50% off and 85% right in sign). RPBE met it. Trends between faces are barely tested. No measured case had a halogen, a precursor or a large ligand, or was on Mo or a silicide.", "That check is of clean faces. Among spectators only two values were checked, water's binding among O on Ru and CO's barrier to burning among O on Rh (with 0.44 of a layer, against the measured 0.5), and the mean absolute error was 0.18 eV (20% of the mean size) in rev-vdW-DF2, 0.33 (37%) in r²SCAN+rVV10, 0.18 (21%) in optB88-vdW and 0.27 (30%) in RPBE. These are too few for a pass.", "A lower arrangement may exist. A fragment that is no step's reactant has seldom had such a start.", "Of 161 random states and tops on covered faces, a search twice as long from another seed found one lower by over 0.1 eV for 29 (18%), by 1.12 eV at most, and only a higher one for 25. It found one for 1 of the 2 that had none.", "In 14 random cases with no spin in the narrower cells, VASP's r²SCAN+rVV10 gave the saddles' heights over their two ends within 0.008 eV of this program's on average (1.0% of their mean size), and 0.04 eV at worst."], "outcome": "In DFT a rough band between a minimum of the reactants and one of the products showed no saddle above both, so the top is the highest minimum on it.", "top_above_the_reactants_eV": {"covered": {"rev-vdW-DF2": 0.06, "r²SCAN+rVV10": 0.05, "optB88-vdW": 0.07, "RPBE": 0.07, "range": "0.02 eV, of values near zero (0.02 eV without RPBE)"}, "clean": {"rev-vdW-DF2": 0.1, "r²SCAN+rVV10": 0.15, "optB88-vdW": 0.09, "RPBE": 0.02}}, "top_above_the_free_molecule_eV": {"covered": {"rev-vdW-DF2": -1.27, "r²SCAN+rVV10": -1.51, "optB88-vdW": -1.18, "RPBE": -0.54, "range": "0.97 eV, 86% of their mean size (0.33 eV without RPBE)", "signs": "agree"}, "clean": {"rev-vdW-DF2": -1.6, "r²SCAN+rVV10": -1.86, "optB88-vdW": -1.46, "RPBE": -1.08}}, "top_above_the_products_eV": {"covered": {"rev-vdW-DF2": 0.02, "r²SCAN+rVV10": 0.09, "optB88-vdW": 0.01, "RPBE": -0.05, "range": "0.14 eV, of values near zero (0.08 eV without RPBE)"}, "clean": {"rev-vdW-DF2": 0.55, "r²SCAN+rVV10": 0.67, "optB88-vdW": 0.39, "RPBE": 0.4}}, "reaction_energy_eV": {"covered": {"rev-vdW-DF2": 0.04, "r²SCAN+rVV10": -0.04, "optB88-vdW": 0.06, "RPBE": 0.12, "range": "0.16 eV, of values near zero (0.10 eV without RPBE)", "signs": "differ"}, "clean": {"rev-vdW-DF2": -0.44, "r²SCAN+rVV10": -0.53, "optB88-vdW": -0.3, "RPBE": -0.38}}, "rise_of_the_top_from_the_clean_face_eV": {"rev-vdW-DF2": 0.33, "r²SCAN+rVV10": 0.35, "optB88-vdW": 0.27, "RPBE": 0.54, "range": "0.27 eV, 72% of their mean size (0.08 eV without RPBE)", "signs": "agree"}, "entrance": "PET-MAD pressed the molecule through the layer onto the slab and lifted it off in several ways, and DFT relaxed only the highest point of the lowest one or two, with the height of its centre held and springs that keep its bonds from stretching far, which can raise it. A point whose layer then moved by over 0.8 Å is passed over, so the easiest way in may be lower. It lay 4.7 Å from the slab, and at -0.13 eV against the free molecule in rev-vdW-DF2. So no clear barrier over the gas was seen, but the potential may hide one further in. The layer moved by up to 0.3 Å in that relaxation, so a point further in may lie higher.", "rates": {"about": "By transition-state theory, at kT/h over the highest in free energy of the top and the two sides, with no tunnelling, diffusion or count of equivalent paths. Where two fragments meet, a constant is per site, and is to be multiplied by both coverages. The adsorbate's atoms vibrate harmonically on a rigid slab, with imaginary modes and those under 50 cm⁻¹ raised to that, which understates the entropy of what is loosely bound. They leave out the layer's own vibrations and the entropy of its arrangements.", "°C": [200, 300, 400], "forward": {"rev-vdW-DF2_zero_point_change_to_the_top_eV": -0.04, "rev-vdW-DF2_prefactor_over_the_top_at_300_°C_per_s": "3.1e+13", "log10_rate_constant_per_s": {"rev-vdW-DF2": [12.7, 12.8, 12.9], "r²SCAN+rVV10": [13.0, 13.1, 13.1], "optB88-vdW": [12.5, 12.7, 12.8], "RPBE": [11.8, 12.1, 12.3], "range": [1.2, 1.0, 0.8], "range_without_RPBE": [0.5, 0.4, 0.3]}}, "backward": {"rev-vdW-DF2_zero_point_change_to_the_top_eV": -0.03, "rev-vdW-DF2_prefactor_over_the_top_at_300_°C_per_s": "3.2e+13", "log10_rate_constant_per_s": {"rev-vdW-DF2": [13.0, 13.1, 13.1], "r²SCAN+rVV10": [12.5, 12.7, 12.8], "optB88-vdW": [13.0, 13.1, 13.1], "RPBE": [13.0, 13.1, 13.1], "range": [0.5, 0.4, 0.3], "range_without_RPBE": [0.5, 0.4, 0.3]}}, "from_the_gas": {"about": "Of an ideal gas that is trapped at every collision, and then either leaves or takes this step, on 15 sites a nm². It assumes a free way to where the path begins, which may be a ready hole in the layer, so the real chance may be orders of magnitude lower.", "collisions_per_site_and_s_at_10_Pa": [14000.0, 13000.0, 12000.0], "log10_chance_per_collision_if_the_way_in_is_free": {"rev-vdW-DF2": [0.0, 0.0, 0.0], "r²SCAN+rVV10": [0.0, 0.0, 0.0], "optB88-vdW": [0.0, 0.0, 0.0], "RPBE": [0.0, 0.0, -0.1], "range": [0.0, 0.0, 0.1], "range_without_RPBE": [0.0, 0.0, 0.0]}}}, "in_rev-vdW-DF2": {"apart": {"SiH4*": "Si to 2 Ni; H to 1 Ni (×2)", "H*": "H to 1 Ni and 1 Si", "SiH3*": "Si to 2 Ni; H to 1 Ni"}, "along_the_path": {"before": {"eV_against_the_top_on_the_structures_mesh": -0.06, "parting_Si1–H3_Å": 1.76, "bonded": "Si to 2 Ni; H to 1 Ni (×2)"}, "top": {"eV_against_the_top_on_the_structures_mesh": 0.0, "parting_Si1–H3_Å": 2.28, "bonded": "Si to 2 Ni; H to 1 Ni (×2)"}, "after": {"eV_against_the_top_on_the_structures_mesh": 0.0, "parting_Si1–H3_Å": 2.28, "bonded": "Si to 2 Ni; H to 1 Ni (×2)"}}, "at_the_top": {"bonds_to_the_slab_Å": {"Si1–Ni(s)": [2.27, 2.3], "H2–Ni(s)": [1.6], "H3–Ni(s)": [1.54]}, "own_bonds_Å": {"Si1–H2": 1.69, "Si1–H4": 1.49, "Si1–H5": 1.49}, "bader_charge_e": -0.02, "bader_charges_e": {"Si1": 1.99, "H2": -0.48, "H3": -0.26, "H4": -0.63, "H5": -0.63}, "work_function_eV": {"the_layer_alone": 5.7, "with_it": 5.54}, "wavenumbers_cm-1": "114 123 208 314 355 443 515 659 700 930 1160 1549 1684 2157 2165", "to_the_nearest_spectators_Å": ["H3–C(l) 3.22", "H2–C(l) 4.03", "Si1–C(l) 4.04"], "structure_Å": "Si1 0.00 0.00 1.66; H2 -1.16 -1.22 1.57; H3 1.43 1.51 0.72; H4 1.05 -0.65 2.49; H5 -0.70 1.02 2.49; Ni(s) 0.70 0.74 -0.40; Ni(s) -1.05 -1.10 -0.03; C(l) 3.53 3.73 1.74; C(l) -3.93 -4.14 1.37; C(l) 3.68 -1.64 1.36"}}, "notes": ["Where a top lies below the reactants or the products, the barrier is only the rise to the higher of those."], "doubts": ["Some of these results are doubtful; see the notes after them."], "notes_on_the_results": {"doubts": ["On PET-MAD 6 of 56 starts of SiH4* broke up, so it may split where it reaches the slab, as most of those starts put it in a ready hole in the layer. Its state is only the lowest that stayed whole."]}, "run_times": ["a search for a fragment's layers with the learned potential PET-MAD (112 atoms): 4,357 s on 16 vCPUs (AMD EPYC).", "anneals by molecular dynamics, and relaxations with a learned potential, and not DFT (84 atoms): 110 s on one shared H100.", "relaxations with a learned potential, and not DFT (84 atoms): 2 s on one shared H100.", "rev-vdW-DF2 relaxation of a slab in our DFT code, 5 runs (84 atoms): 111 to 246 s each on 16 vCPUs (AMD EPYC).", "rev-vdW-DF2 single point on a slab in our DFT code, with a search for lower electronic states, 3 runs (84 to 89 atoms): 34 to 335 s each on 16 vCPUs (AMD EPYC).", "a search for a fragment's poses with the learned potential PET-MAD (77 atoms): 276 s on 16 vCPUs (AMD EPYC).", "a search for a step's saddles with the learned potential PET-MAD, 2 runs (77 to 89 atoms): 528 to 1,670 s each on 16 vCPUs (AMD EPYC).", "a search for a fragment's poses among spectators with the learned potential PET-MAD (89 atoms): 725 s on 16 vCPUs (Intel Xeon).", "rev-vdW-DF2 search for a saddle and its ends in our DFT code, with the learned potential PET-MAD choosing the steps (89 atoms): 1,201 s on 16 vCPUs (Intel Xeon).", "r²SCAN+rVV10 single point on a slab in our DFT code, with a search for lower electronic states, 2 runs (84 to 89 atoms): 113 to 208 s each on 16 vCPUs (AMD EPYC).", "optB88-vdW single point on a slab in our DFT code, with a search for lower electronic states, 2 runs (84 to 89 atoms): 62 to 144 s each on 16 vCPUs (AMD EPYC, Intel Xeon).", "RPBE single point on a slab in our DFT code, with a search for lower electronic states, 2 runs (84 to 89 atoms): 42 to 115 s each on 16 vCPUs (AMD EPYC, Intel Xeon).", "rev-vdW-DF2 force constants of an adsorbate by finite differences in our DFT code (89 atoms): 283 s on 16 vCPUs (AMD EPYC)."]}